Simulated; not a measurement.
{"fragment": "Ru(EtCp)2", "formula": "RuC14H18", "covered_by": "NH*, 6 in the cell, or 3.8 a nm²", "abbreviations": {"EtCp": "ethylcyclopentadienyl, C7H9"}, "face": "Ru(0001)", "about": "Part of a network of reactions for the thermal atomic layer deposition of Ru on itself. The slab was cut from the crystal at rev-vdW-DF2's lattice (a = 2.711, c = 4.276 Å), and is 6.4 Å thick, with its lowest 50% of atoms held. In rev-vdW-DF2's tests of this slab with Cl, CO and an adatom, a finer k-mesh than the energies' moved an energy of adsorption by up to 0.01 eV (0.5%), a wider cell (where the site was the same) by 0.01 eV (0.6%), and more held layers by 0.07 eV (3.3%), where the percentages are of those energies' mean size.", "method": "Plane-wave PAW DFT in our DFT code. rev-vdW-DF2 made the structures and vibrations, from starts that learned potentials proposed, and r²SCAN+rVV10, optB88-vdW and RPBE are single points on those structures. optB88-vdW is close kin to rev-vdW-DF2, so their agreement shows little. RPBE has no dispersion, so it binds large fragments too weakly, to the slab and to each other. A star marks what is adsorbed. Energies are electronic, with no zero-point energy unless they say so. PET-MAD ran with D3 dispersion. The slab is Ru100, with its lowest 50 atoms held, in a cell of 1.59 nm² by 27.5 Å, with a dipole correction. Its k-mesh is 2×2 shifted for structures and 3×3 shifted for energies, which are extrapolated from a Gaussian smearing of 0.2 eV. Each energy had a search for lower electronic states. rev-vdW-DF2's also tested for a magnet, and the other methods have spin only where it found one. In a bond or a structure the slab's atoms are marked (s) and the layer's (l), and z is from the slab's highest atom under the layer alone. Atoms count as bonded within 1.22 times the sum of their covalent radii plus 0.1 Å, and hollows of different stacking aren't told apart. Wavenumbers are with the slab held still, so by the reduced mass the stretch of a bond to one of its atoms is too low, by up to about half where that atom is much the lighter. The layer is held still too, so the stretch of a heavy atom's bond to one of its light atoms can be several times too low. The layer's copies are spectators, and whatever the equation names is added to them. Every structure has that same count, which stay whole on the slab but are arranged anew, and its energy is taken against the layer alone, as its own search arranged it, which needn't be the lowest way. What is added can squeeze the spectators into the rest of a small cell, which can cost more than on a wide face at this coverage. Only a metal atom that is added, bare or in a complex, may bond to spectators, and not if one of its ligands is their like. Any other bond to one counts as another species, and so as another step. Whether such a layer would form, or last at a process's temperature, isn't tested here.", "the_layer_alone_in_rev-vdW-DF2": {"copies_by_their_bonds": {"N to 3 Ru": 6}}, "known_errors": ["Against 9 binding energies of H, O and small molecules on Ru, Rh and Ir, derived from measurements, the mean absolute error was 0.33 eV (29% of the mean size) in rev-vdW-DF2, 0.49 (43%) in r²SCAN+rVV10, 0.33 (29%) in optB88-vdW and 0.29 (25%) in RPBE. In rev-vdW-DF2, all of them were too strong. RPBE's error is mostly that of NH₃ and two alkanes, which it binds too weakly or not at all. In rev-vdW-DF2, 7 differences between them of over 0.2 eV (0.61 on average) were 25% off, and 100% had the right sign. So rev-vdW-DF2 missed our pass mark (0.2 eV and 25%, with differences under 50% off and 85% right in sign). Trends between faces are barely tested. No measured case had a halogen, a precursor or a large ligand, or was on Mo or a compound.", "In all 26 whole reactions that were checked against tabulated enthalpies (of metal halides, carbonyls and RuO₄), all four methods put the way from the gaseous precursor to the film too far uphill, by a mean 1.6 to 1.9 eV a molecule (47% to 57% of the mean size). Their spread doesn't show this error, and how it's shared among the steps is unknown.", "That check is of clean faces. Among spectators only two values were checked, water's binding among O on Ru and CO's barrier to burning among O on Rh (with 0.44 of a layer, against the measured 0.5), and the mean absolute error was 0.18 eV (20% of the mean size) in rev-vdW-DF2, 0.33 (37%) in r²SCAN+rVV10, 0.18 (21%) in optB88-vdW and 0.27 (30%) in RPBE. These are too few for a pass.", "A lower arrangement may exist. A fragment that is no step's reactant has seldom had such a start.", "Of 161 random states and tops on covered faces, a search twice as long from another seed found one lower by over 0.1 eV for 29 (18%), by 1.12 eV at most, and only a higher one for 25. It found one for 1 of the 2 that had none.", "In 14 random cases with no spin in the narrower cells, VASP's r²SCAN+rVV10 gave the saddles' heights over their two ends within 0.008 eV of this program's on average (1.0% of their mean size), and 0.04 eV at worst."], "search": "The learned potential PET-MAD relaxed 56 starts, and then 32 changes to the lowest. The starts brought the free molecule down onto the layer or into a hole in it, or took its poses from the clean face, so a lower form may lie behind a barrier. Another learned potential relaxed the lowest again. DFT relaxed 5 of the proposed structures.", "reaction": "Ru(EtCp)2(g) → Ru(EtCp)2*", "its_energy_eV": {"covered": {"rev-vdW-DF2": -0.97, "r²SCAN+rVV10": -1.32, "optB88-vdW": -1.05, "RPBE": 1.22, "range": "2.54 eV, 223% of their mean size (0.35 eV without RPBE)", "signs": "differ, but only by RPBE's"}, "clean": {"rev-vdW-DF2": -1.45, "r²SCAN+rVV10": -1.83, "optB88-vdW": -1.45, "RPBE": 0.58}}, "rise_from_the_clean_face_eV": {"rev-vdW-DF2": 0.49, "r²SCAN+rVV10": 0.51, "optB88-vdW": 0.41, "RPBE": 0.65, "range": "0.24 eV, 47% of their mean size (0.10 eV without RPBE)", "signs": "agree"}, "in_rev-vdW-DF2": {"bonded": "C to 1 Ru (×3); H to 1 Ru", "bonded_on_the_clean_face": "C to 1 Ru (×3); H to 1 Ru", "bonds_to_the_slab_Å": {"C26–Ru(s)": [2.48], "C28–Ru(s)": [2.35], "H29–Ru(s)": [1.93], "C30–Ru(s)": [2.54]}, "own_bonds_Å": {"C2–C6": 1.53, "Ru1–C9": 2.21, "C6–C9": 1.5, "Ru1–C10": 2.19, "C9–C10": 1.44, "Ru1–C12": 2.17, "C10–C12": 1.43, "Ru1–C14": 2.17, "C12–C14": 1.44, "Ru1–C16": 2.18, "C9–C16": 1.44, "C14–C16": 1.43, "C18–C22": 1.53, "Ru1–C25": 2.2, "C22–C25": 1.5, "Ru1–C26": 2.19, "C25–C26": 1.44, "Ru1–C28": 2.24, "C26–C28": 1.48, "C28–H29": 1.16, "Ru1–C30": 2.21, "C28–C30": 1.48, "Ru1–C32": 2.19, "C25–C32": 1.43, "C30–C32": 1.44}, "bader_charge_e": -0.07, "bader_charges_e": {"Ru1": 0.62, "C2": 0.01, "C6": 0.06, "C9": -0.08, "C10": -0.11, "C12": -0.1, "C14": -0.1, "C16": -0.11, "C18": 0.03, "C22": 0.07, "C25": -0.07, "C26": -0.2, "C28": -0.25, "C30": -0.18, "C32": -0.1}, "work_function_eV": {"the_layer_alone": 4.18, "with_it": 3.48}, "wavenumbers_cm-1": "33 37 48 49 57 73 77 91 93 110 148 168 190 228 237 254 285 332 367 371 393 406 413 445 460 524 556 577 591 608 615 732 748 767 770 771 802 808 812 837 842 848 869 889 902 915 969 975 1006 1013 1030 1038 1045 1048 1060 1066 1119 1133 1170 1187 1208 1213 1246 1252 1294 1300 1308 1341 1345 1359 1361 1366 1378 1411 1423 1435 1437 1444 1447 1451 1454 2350 2860 2892 2917 2919 2932 2947 2983 2992 3001 3011 3072 3117 3117 3130 3139 3149 3164", "to_the_nearest_spectators_Å": ["H20–H(l) 2.19", "H31–N(l) 2.39", "H7–H(l) 2.44"], "structure_Å": "Ru1 0.00 0.00 4.06; C2 -3.93 0.47 3.58; H3 -3.42 -0.28 2.95; H4 -4.72 0.93 2.97; H5 -4.41 -0.05 4.43; C6 -2.95 1.54 4.06; H7 -2.56 2.09 3.19; H8 -3.48 2.28 4.68; C9 -1.79 1.01 4.87; C10 -1.66 -0.30 5.46; H11 -2.39 -1.10 5.38; C12 -0.42 -0.36 6.17; H13 -0.04 -1.21 6.73; C14 0.23 0.91 6.02; H15 1.19 1.19 6.46; C16 -0.61 1.75 5.22; H17 -0.39 2.77 4.92; C18 3.72 1.24 3.94; H19 4.74 1.31 4.33; H20 3.68 1.82 3.00; H21 3.03 1.71 4.66; C22 3.34 -0.21 3.66; H23 3.46 -0.83 4.57; H24 4.03 -0.62 2.91; C25 1.95 -0.39 3.13; C26 1.22 0.57 2.34; H27 1.44 1.63 2.25; C28 -0.02 -0.08 1.83; H29 -1.01 0.52 1.80; C30 -0.01 -1.44 2.40; H31 -0.83 -2.15 2.35; C32 1.19 -1.60 3.17; H33 1.48 -2.52 3.68; Ru(s) 1.61 0.63 -0.11; Ru(s) -1.16 0.57 -0.12; Ru(s) 0.21 -1.71 -0.11; H(l) 4.31 3.74 2.15; N(l) -2.52 -3.31 1.11; H(l) -3.98 3.80 2.19"}, "run_times": ["a search for a fragment's layers with the learned potential PET-MAD (162 atoms): 2,599 s on 16 vCPUs (AMD EPYC).", "anneals by molecular dynamics, and relaxations with a learned potential, and not DFT (112 atoms): 93 s on one shared H100.", "relaxations with a learned potential, and not DFT, 2 runs (112 to 145 atoms): 1 to 3 s each on one shared H100.", "rev-vdW-DF2 relaxation of a slab in our DFT code, 9 runs (112 to 145 atoms): 84 to 3,071 s each on 16 vCPUs (AMD EPYC, Intel Xeon).", "rev-vdW-DF2 single point on a slab in our DFT code, with a search for lower electronic states, 4 runs (112 to 145 atoms): 53 to 1,173 s each on 16 vCPUs (AMD EPYC).", "a search for a fragment's poses with the learned potential PET-MAD (133 atoms): 593 s on 16 vCPUs (AMD EPYC).", "a search for a fragment's poses among spectators with the learned potential PET-MAD, 2 runs (145 atoms): 535 to 548 s each on 16 vCPUs (AMD EPYC).", "r²SCAN+rVV10 single point on a slab in our DFT code, with a search for lower electronic states, 2 runs (112 to 145 atoms): 317 to 482 s each on 16 vCPUs (AMD EPYC).", "optB88-vdW single point on a slab in our DFT code, with a search for lower electronic states, 2 runs (112 to 145 atoms): 142 to 202 s each on 16 vCPUs (AMD EPYC).", "RPBE single point on a slab in our DFT code, with a search for lower electronic states, 2 runs (112 to 145 atoms): 80 to 147 s each on 16 vCPUs (AMD EPYC).", "rev-vdW-DF2 force constants of an adsorbate by finite differences in our DFT code, 6 runs (145 atoms): 1,601 to 2,196 s each on 16 vCPUs (AMD EPYC)."]}